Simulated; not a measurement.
{"formula": "HfZr3C2Sb2", "space_group": "P3m1", "property": "electric field gradients and quadrupole couplings", "method": {"name": "r²SCAN", "program": "dft", "known_error": "In our tests on 74 crystals, 83 quadrupole couplings of various elements lay typically 10% from the measured ones, and within 25% four times in five, though small ones can be far off."}, "notes": ["The gradients are for atoms at rest. Vzz is the tensor's principal value of largest size. A coupling is the size of eQVzz/h, for the isotope's tabulated quadrupole moment Q (Stone, IAEA, INDC(NDS)-0833, 2021). A site's number counts its element's sites in the structure's order.", "Spin–orbit coupling is left out, which can move the gradients at and beside Hf and Sb. In our tests it moved some heavy elements' by next to nothing, and Bi's in Bi₂Se₃ by over half."], "structure": {"cell": {"a": 3.449, "c": 13.873}, "sites": [["Hf", "1a", 0, 0, 0], ["Zr", "1a", 0, 0, 0.3234], ["Zr", "1b", "1/3", "2/3", 0.4995], ["Zr", "1b", "1/3", "2/3", 0.8262], ["C", "1c", "2/3", "1/3", 0.4113], ["C", "1c", "2/3", "1/3", 0.9166], ["Sb", "1a", 0, 0, 0.6629], ["Sb", "1b", "1/3", "2/3", 0.1603]], "relaxed_in": "r²SCAN", "starting_structure": "a calculated one from the Open Quantum Materials Database"}, "values": {"sites": {"Hf": {"Vzz_1e21_V_per_m2": 6.32, "asymmetry": 0.0, "isotope": "177Hf", "quadrupole_coupling_size_MHz": 515, "highest_NQR_line_MHz": 110}, "Zr1": {"Vzz_1e21_V_per_m2": 2.71, "asymmetry": 0.0, "isotope": "91Zr", "quadrupole_coupling_size_MHz": 11.5, "highest_NQR_line_MHz": 3.46}, "Zr2": {"Vzz_1e21_V_per_m2": 2.56, "asymmetry": 0.0, "isotope": "91Zr", "quadrupole_coupling_size_MHz": 10.9, "highest_NQR_line_MHz": 3.27}, "Zr3": {"Vzz_1e21_V_per_m2": 2.18, "asymmetry": 0.0, "isotope": "91Zr", "quadrupole_coupling_size_MHz": 9.3, "highest_NQR_line_MHz": 2.79}, "C1": {"Vzz_1e21_V_per_m2": 0.12, "asymmetry": 0.0}, "C2": {"Vzz_1e21_V_per_m2": 0.06, "asymmetry": 0.0}, "Sb1": {"Vzz_1e21_V_per_m2": -21.0, "asymmetry": 0.0, "Vzz_axis": "along c", "isotope": "121Sb", "quadrupole_coupling_size_MHz": 276, "highest_NQR_line_MHz": 82.8}, "Sb2": {"Vzz_1e21_V_per_m2": -18.5, "asymmetry": 0.0, "Vzz_axis": "along c", "isotope": "121Sb", "quadrupole_coupling_size_MHz": 244, "highest_NQR_line_MHz": 73.1}}}, "ground_state": {"method": "r²SCAN", "program": "dft", "energy_above_hull_meV_per_atom": 47, "magnetic_order": "none"}, "notes_on_the_results": {"notes": ["By Löwdin's projections, Sb1's p orbital along the axis of Vzz holds 1.34 electrons, and the two across it 1.13 each on average; Sb2's p orbital along the axis of Vzz holds 1.33 electrons, and the two across it 1.14 each on average. These counts move charge from anions to cations, so they compare only between sites with like neighbours, and to about 0.03 electron. In our tests such counts followed large changes of a gradient, but not always those of about 10%.", "At Hf, Zr1, Zr2, Zr3, C1 and C2, a coarser mesh of k-points may change the gradient by up to a quarter, or by 0.04 × 10²¹ V/m² where it is small."]}, "run_times": {"this_property": ["r²SCAN single point with electric field gradients, 2 runs (8 atoms): 18 s (1,620 k-points) and 25 s (3,042 k-points) on 16 vCPUs (AMD EPYC).", "r²SCAN single point (8 atoms, 784 k-points): 31 s on 4 vCPUs (AMD EPYC).", "Together these used 14 vCPU-minutes."]}}